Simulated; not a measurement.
{"formula": "RuIrZnGa", "space_group": "F-43m", "property": "plasma frequency and Fermi velocity", "method": {"name": "r²SCAN", "program": "The DFT code and BoltzTraP2 26.3.1", "known_error": "In our tests on 28 metals, its plasma frequencies missed the measured ones by 13% in the median and were mostly too high, most of all in the magnets Fe and FeSn, at 1.7 and 2.6 times the measured."}, "notes": ["BoltzTraP2 interpolated the bands from 145 irreducible k-points. The sums over the Fermi surface are at 300 K, without spin–orbit coupling. The plasma frequency is Drude's, unscreened. All electrons are taken to have one mean free path λ, which isn't calculated. Correlations that make electrons heavier are left out.", "These are the figures of the magnetic order that is given, and can change much with that order."], "caution": "The crystal's structure or ground state is in some doubt; see the notes after the results.", "structure": {"cell": {"a": 6.002}, "sites": [["Ru", "4a", 0, 0, 0], ["Ir", "4b", 0.5, 0.5, 0.5], ["Zn", "4c", 0.25, 0.25, 0.25], ["Ga", "4d", 0.75, 0.75, 0.75]], "relaxed_in": "r²SCAN", "starting_structure": "a calculated one from the Alexandria database"}, "values": {"plasma_frequency_eV": 6.92, "rms_fermi_velocity_1e5_m_per_s": 5.17, "resistivity_times_mean_free_path_1e-16_ohm_m2": 6.39, "spin_polarisation_of_current_percent": 0}, "ground_state": {"method": "r²SCAN", "program": "dft", "energy_above_hull_meV_per_atom": 73, "magnetic_order": "ferromagnetic", "kind_of_order_is_decided_in_this_method": false}, "notes_on_the_results": {"notes": ["The mean plasma frequency is 4.90 eV for the majority spin and 4.89 eV for the minority spin, which add in squares. In these sums the two spins have 0.41 and 0.52 states per eV and atom, with root-mean-square velocities of 5.53 and 4.88 × 10⁵ m/s. With one relaxation time, the current's spin polarisation is 0%.", "The remaining notes are on the crystal's structure and ground state.", "The magnetic order is undecided, since the lowest states are too close to rank with confidence. DFT often gives a metal weak moments that the real one lacks, so this one's may not be real.", "The moments vanish in a run with spin–orbit coupling, so the magnetic order that is given may exist only without it."]}, "run_times": {"this_property": ["r²SCAN single point with band energies, 3 runs (4 atoms, 16×16×16 k-mesh, spin-polarised): from 24 s (bands at 56 k-points) to 41 s (bands at 320 k-points) on 4 vCPUs (AMD EPYC), summing to 92 s.", "BoltzTraP2, band interpolation and Boltzmann transport, 2 runs (4 atoms, 12 bands): 21 s (56 irreducible k-points) and 21 s (145 irreducible k-points) on 4 vCPUs (Intel Xeon).", "Together these used 8.9 vCPU-minutes."]}}